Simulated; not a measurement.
{"material": "CaPt2", "space_group": "Fd-3m (227)", "method": "Plane-wave PAW DFT in our DFT code, on a perfect, fully ordered crystal, which may really be disordered, or stable only at another pressure or temperature. The main method, r²SCAN, relaxed it at 0 K within its space group, and searched its primitive cell for a lower electronic or magnetic state. Its Fermi surface is in r²SCAN, PBEsol, LAK (the meta-GGA of Lebeda, Aschebrock and Kümmel), HSE06 and r²SCAN with spin–orbit coupling, all from that structure and any moments, with no further search. Spin–orbit coupling is left out unless it's named. The interpolated bands were cut into sheets at a row of energies, for a thermal mean at 295 K, and Chambers's formula was summed over the electrons' semiclassical orbits on them, without magnetic breakdown. Except in any section on phonons, the scattering isn't calculated. Every state is assumed to have either the same mean free path λ or the same relaxation time, whose size then cancels from the weak-field Hall coefficient. In PBEsol and r²SCAN with spin–orbit coupling the sheets are the program's coarser ones, since the run with the usual ones failed. The Hall tensors for assumed scattering in PBEsol and r²SCAN with spin–orbit coupling, at 295 K, and any bands' parts of them, come instead from further runs, in which our own code summed the weak-field limit of Chambers's formula over the sheets' triangles, with no orbits. Those sheets were cut at the usual accuracy, though in PBEsol and r²SCAN with spin–orbit coupling without the program's optional refinement.", "definitions": "The Hall tensor R is that of E = (R B) × J, and is negative for electrons. Its mean is a third of its trace. The Hall density is 1/|eR|, from that mean, and counts the carriers only for a single round pocket. ρλ is the resistivity times an equal path, and its mean is that of the mean conductivity. The Hall mobility is the size of the mean R over the mean resistivity, so in an anisotropic metal it mixes directions. It's left out where the anisotropy is extreme, or puts it above the mobility for every choice of axes. The ballistic conductance is per area of the named plane. x lies along a, y in the plane of a and b, and z at right angles to both.", "tests": "Our tests, as shares of a Hall tensor's largest component (or of 0.5e-10 m³/C, if that is more), for assumed scattering: in the main method, finer meshes and sheets moved about 4,000 metals' tensors at 0 K by a median 0.3%, about one in 100 by over 10%, and the worst by 56%. Our own sum over the triangles stands in for the orbits where the usual sheets failed, where ρλ differs over tenfold between directions, or where the tensors at 0 and 295 K lie very far apart. In PBEsol, VASP with BoltzTraP2 repeated 131 cells of up to 8 atoms within a median 2.5% for equal paths and 5% for equal times, though a tenth were over about 20% off, and the worst 73%. The finer settings moved the mean transverse magnetoresistance at 100 T nm by a median 0.3% of itself and up to 20%, where it's over 0.001%. HSE06's k-mesh is twice as coarse as the others', and neither it nor the phonons' meshes were tested.", "lab_check": "Our Hall coefficients missed their lab check, which was fixed beforehand for equal paths. In 15 nonmagnetic compounds at room temperature, two of them silicides and none an aluminide, the main method's differed from the measured ones by a median 59%, with one sign wrong, and 5 of 14 elements' signs were wrong too. For equal times the compounds' differed by 57%, with no sign wrong. With the phonons' own scattering they differed by 39%, with no sign wrong, in the 14 that gave a value. Most of the measurements are of films or were read off figures, and three doubtful ones were left out. Other studies of three of our worst misses, which we looked for only afterwards, differ from those used by up to tenfold and lie nearer to ours, so these figures may overstate our errors up to twofold.", "series": ["The Ca–Pt system: Hall coefficients", "Crystals in Fd-3m with 4 Pt and 2 X in the primitive cell: Hall coefficients", "Crystals in Fd-3m with 2 Ca and 4 X in the primitive cell: Hall coefficients"], "doubts": ["Some of these results are doubtful; see the notes after them."], "with_the_phonons'_scattering": "Its phonons weren't calculated, so its stability is unchecked too.", "Hall_coefficient_at_295_K_for_assumed_scattering_1e-10_m3_C": {"r²SCAN": {"equal_mean_free_paths": -0.601, "equal_relaxation_times": 1.65}, "PBEsol": {"equal_mean_free_paths": -0.551, "equal_relaxation_times": 1.74}, "LAK": {"equal_mean_free_paths": -0.534, "equal_relaxation_times": 1.76}, "HSE06": {"equal_mean_free_paths": -0.173, "equal_relaxation_times": 1.51}, "r²SCAN with spin–orbit coupling": {"equal_mean_free_paths": -1.4, "equal_relaxation_times": 2.45}}, "its_mean_for_equal_paths": {"sign": "All 5 methods with a value have it negative, though they share that assumption.", "range_across_methods_1e-10_m3_C": 1.23, "as_percent_of_their_mean_size": 190.0, "equal_times_give_the_opposite_sign_in": ["r²SCAN", "PBEsol", "LAK", "HSE06", "r²SCAN with spin–orbit coupling"]}, "by_band_in_r²SCAN_for_equal_paths": {"about": "The bands near the Fermi level, upwards in energy, but for those with next to no part. Two that a screw axis sticks together on a face of the zone count as one.", "bands": [{"percent_of_the_conductivity": 1.2, "part_of_the_mean_Hall_coefficient_1e-10_m3_C": 0.18}, {"percent_of_the_conductivity": 1.8, "part_of_the_mean_Hall_coefficient_1e-10_m3_C": 0.227}, {"percent_of_the_conductivity": 4.7, "part_of_the_mean_Hall_coefficient_1e-10_m3_C": 0.372}, {"percent_of_the_conductivity": 36.2, "part_of_the_mean_Hall_coefficient_1e-10_m3_C": 1.13}, {"percent_of_the_conductivity": 56.1, "part_of_the_mean_Hall_coefficient_1e-10_m3_C": -2.51}]}, "magnetoresistance": {"about": "The rise of the resistivity in a field, in % and to no finer than 0.001, for equal paths. It depends only on the field times the path. A mean is over fields and currents along x, y and z. These values have no lab check.", "transverse_mean": {"r²SCAN": {"100 T nm": 1.9, "1000 T nm": 50.0}, "PBEsol": {"100 T nm": 2.0, "1000 T nm": 51.0}, "LAK": {"100 T nm": 1.9, "1000 T nm": 50.0}, "HSE06": {"100 T nm": 1.7, "1000 T nm": 46.0}, "r²SCAN with spin–orbit coupling": {"100 T nm": 1.2, "1000 T nm": 46.0}}, "longitudinal_mean": {"r²SCAN": {"100 T nm": 1.3, "1000 T nm": 26.0}, "PBEsol": {"100 T nm": 1.3, "1000 T nm": 25.0}, "LAK": {"100 T nm": 1.3, "1000 T nm": 26.0}, "HSE06": {"100 T nm": 1.2, "1000 T nm": 27.0}, "r²SCAN with spin–orbit coupling": {"100 T nm": 0.8, "1000 T nm": 23.0}}}, "Fermi_surface": {"r²SCAN": {"rho_lambda_1e-16_ohm_m2": 11.1, "mean_speed_1e5_m_s": 5.45, "ballistic_conductance_1e15_S_m2": {"(001)": 0.667, "(110)": 0.686, "(111)": 0.646}}, "PBEsol": {"rho_lambda_1e-16_ohm_m2": 10.9, "mean_speed_1e5_m_s": 5.05, "ballistic_conductance_1e15_S_m2": {"(001)": 0.678, "(110)": 0.699, "(111)": 0.658}}, "LAK": {"rho_lambda_1e-16_ohm_m2": 11.1, "mean_speed_1e5_m_s": 5.5, "ballistic_conductance_1e15_S_m2": {"(001)": 0.669, "(110)": 0.689, "(111)": 0.649}}, "HSE06": {"rho_lambda_1e-16_ohm_m2": 11.1, "mean_speed_1e5_m_s": 6.4, "ballistic_conductance_1e15_S_m2": {"(001)": 0.668, "(110)": 0.685, "(111)": 0.644}}, "r²SCAN with spin–orbit coupling": {"rho_lambda_1e-16_ohm_m2": 12.6, "mean_speed_1e5_m_s": 4.77, "ballistic_conductance_1e15_S_m2": {"(001)": 0.589, "(110)": 0.604, "(111)": 0.575}}}, "at_0_K": {"Hall_coefficient_1e-10_m3_C": {"r²SCAN": {"equal_mean_free_paths": -0.569, "equal_relaxation_times": 1.55}}, "largest_change_of_a_component_with_finer_meshes_and_sheets_in_r²SCAN": {"equal_mean_free_paths": {"1e-10_m3_C": 0.002, "percent_of_the_largest_component": 0.4}, "equal_relaxation_times": {"1e-10_m3_C": 0.003, "percent_of_the_largest_component": 0.2}}}, "copper_calculated_likewise": {"Hall_coefficient_at_295_K_1e-10_m3_C": {"with_the_phonons'_scattering": {"r²SCAN": -0.399, "PBEsol": -0.389, "RPBE": -0.477}, "equal_mean_free_paths": {"r²SCAN": -0.357, "PBEsol": -0.358, "LAK": -0.35, "HSE06": -0.375}, "equal_relaxation_times": {"r²SCAN": -0.452, "PBEsol": -0.453, "LAK": -0.444, "HSE06": -0.472}}, "transverse_magnetoresistance_at_100_T_nm_percent": {"r²SCAN": 0.027, "PBEsol": 0.027, "LAK": 0.027, "HSE06": 0.028}}, "structure_in_r²SCAN": {"conventional_cell": {"lengths_A": [7.6525, 7.6525, 7.6525], "angles_deg": [90.0, 90.0, 90.0]}, "primitive_vectors_A": [[0.0, 3.8263, 3.8263], [3.8263, 0.0, 3.8263], [3.8263, 3.8263, 0.0]], "fractional_sites": [["Ca", 0.75, 0.75, 0.75], ["Ca", 0.5, 0.5, 0.5], ["Pt", 0.125, 0.125, 0.125], ["Pt", 0.125, 0.125, 0.625], ["Pt", 0.125, 0.625, 0.125], ["Pt", 0.625, 0.125, 0.125]]}, "notes_on_the_results": {"doubts": ["In HSE06 the program warned of a possible lower state, with a gap or unpaired spins, though true metals can get that warning too. None was searched for.", "The mean Hall coefficient's sign depends on the scattering: r²SCAN's for equal paths is the opposite of that for equal times, and so may be wrong.", "In r²SCAN its bands' parts of the mean Hall coefficient for equal paths nearly cancel, so unequal scattering could change even its sign."]}, "run_times": ["r²SCAN relaxation of the crystal, with a search for lower electronic states, in our DFT code (6 atoms): 29 s on 32 vCPUs (AMD EPYC).", "r²SCAN Fermi sheets at 295 K, with their orbits in a magnetic field, in our DFT code (6 atoms): 331 s on 16 vCPUs (Intel Xeon).", "r²SCAN Fermi sheets at 0 K, with their orbits in a magnetic field, in our DFT code, 2 runs (6 atoms): 26 to 45 s each on 16 vCPUs (Intel Xeon).", "PBEsol Fermi sheets at 295 K, with their orbits in a magnetic field, in our DFT code, in which at least one calculation stopped for want of memory: 80 s on 16 vCPUs (Intel Xeon).", "PBEsol Fermi sheets at 295 K, with their orbits in a magnetic field, in our DFT code (6 atoms): 28 s on 16 vCPUs (Intel Xeon).", "LAK Fermi sheets at 295 K, with their orbits in a magnetic field, in our DFT code (6 atoms): 222 s on 16 vCPUs (Intel Xeon).", "HSE06 Fermi sheets at 295 K, with their orbits in a magnetic field, in our DFT code (6 atoms): 218 s on 16 vCPUs (Intel Xeon).", "r²SCAN with spin–orbit coupling Fermi sheets at 295 K, with their orbits in a magnetic field, in our DFT code, in which at least one calculation stopped for want of memory: 52 s on 16 vCPUs (AMD EPYC).", "r²SCAN with spin–orbit coupling Fermi sheets at 295 K, with their orbits in a magnetic field, in our DFT code (6 atoms): 38 s on 16 vCPUs (Intel Xeon).", "PBEsol Fermi sheets at 295 K, for the sum over their triangles, in our DFT code (6 atoms): 33 s on 16 vCPUs (AMD EPYC).", "r²SCAN with spin–orbit coupling Fermi sheets at 295 K, for the sum over their triangles, in our DFT code (6 atoms): 33 s on 16 vCPUs (AMD EPYC)."]}